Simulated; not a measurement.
{"formula": "Pa", "space_group": "Fm-3m", "property": "Bader charges", "method": {"name": "r²SCAN, with Bader's analysis of the density", "program": "our DFT code", "known_error": "In our tests on over 100 crystals, our DFT code's and VASP's mean charges of an element differed by 0.01 e in the median, and by about 0.3 e at most, in perchlorates, where our DFT code's match a calculation with all the electrons."}, "notes": ["A Bader charge is not an oxidation state: in a salt it's usually smaller, and in an alloy it also counts how the atoms share the space.", "Our own script averages the atoms' charges, and gives any maximum of the density on a bond between two like atoms of a non-metal or metalloid to those atoms.", "Electrons between the atoms, as in an electride, count as an atom's unless the density has a maximum there.", "The values leave out spin–orbit coupling.", "The remaining notes are on the crystal's structure and ground state.", "A real form can lie above another if it is made at high pressure or temperature. DFT can also misrank two forms, as r²SCAN puts rutile above anatase, and hcp Co above bcc.", "DFT can miss strong correlation in the 5f bands of protactinium, so the real states at the Fermi level may be quite different."], "caution": "The crystal's structure or ground state is in some doubt; see the notes after the results.", "structure": {"cell": {"a": 4.649}, "sites": [["Pa", "4a", 0, 0, 0]], "relaxed_in": "r²SCAN", "starting_structure": "a calculated one from the Materials Project"}, "values": {"mean_charges_e": {"Pa": 0.0}, "mean_basin_volumes_Å3": {"Pa": 25.1}}, "ground_state": {"method": "r²SCAN", "program": "our DFT code", "energy_above_hull_meV_per_atom": 32, "magnetic_order": "none"}, "notes_on_the_results": {"notes": ["The remaining notes are on the crystal's structure and ground state.", "Another structure of this formula, a measured one (COD 2310022) in space group I4/mmm, lies 30 meV per atom below the crystal."]}, "run_times": {"this_property": ["Our DFT code, r²SCAN single point with Bader charges (1 atom, 20×20×20 k-mesh): 5 s on 4 vCPUs (AMD EPYC)."]}}